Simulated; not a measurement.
{"formula": "LaAsS", "space_group": "Pnma", "property": "electric field gradients and quadrupole couplings", "method": {"name": "r²SCAN", "program": "dft", "known_error": "These runs use's own PAW data, which differ from the ground state's."}, "notes": ["The gradients are for atoms at rest. Vzz is the tensor's principal value of largest size. A coupling is the size of eQVzz/h, for the isotope's tabulated quadrupole moment Q (Stone, IAEA, INDC(NDS)-0833, 2021)."], "caution": "Some of these results are doubtful; see the notes after them.", "values": {"sites": {"La": {"Vzz_1e21_V_per_m2": 3.26, "asymmetry": 0.98, "isotope": "139La", "quadrupole_coupling_size_MHz": 16.2, "highest_NQR_line_MHz": 3.12}, "As": {"Vzz_1e21_V_per_m2": -32.4, "asymmetry": 0.27, "Vzz_axis": "along a", "isotope": "75As", "quadrupole_coupling_size_MHz": 243, "highest_NQR_line_MHz": 123}, "S": {"Vzz_1e21_V_per_m2": -1.74, "asymmetry": 0.41, "isotope": "33S", "quadrupole_coupling_size_MHz": 2.92, "highest_NQR_line_MHz": 1.5}}}, "structure": {"cell": {"a": 17.788, "b": 3.972, "c": 4.08}, "sites": [["La", "4c", 0.1464, 0.25, 0.2299], ["As", "4c", 0.0025, 0.25, 0.6982], ["S", "4c", 0.3142, 0.25, 0.2328]], "relaxed_in": "r²SCAN", "starting_structure": "a calculated one from the Materials Project"}, "ground_state": {"method": "r²SCAN", "program": "dft", "energy_above_hull_meV_per_atom": 0, "magnetic_order": "none"}, "notes_on_the_results": {"notes": ["By Löwdin's projections in the DFT code, As's p orbital along the axis of Vzz holds 1.45 electrons, and the two across it 0.99 each on average. These counts move charge from anions to cations, so they compare only between sites with like neighbours, and to about 0.03 electron. In our tests such counts followed large changes of a gradient, but not always those of about 10%.", "At La and S, a coarser mesh of k-points may change the gradient by up to a quarter, or by 0.04 × 10²¹ V/m² where it is small.", "Where the asymmetry is near 1, Vzz's sign and axis say little.", "The remaining notes are on the crystal's structure and ground state.", "Learned potentials relaxed some other structures of this formula and put them higher, and DFT didn't calculate them, so one may still be lower.", "The ground state's bands, in r²SCAN, touch or overlap only slightly, and that functional can close a real gap."]}, "run_times": {"this_property": ["r²SCAN single point with electric field gradients (12 atoms, 702 k-points): 80 s on 4 vCPUs (Intel Xeon).", "r²SCAN single point with electric field gradients on a coarser k-mesh as a check (12 atoms, 288 k-points): 51 s on 4 vCPUs (Intel Xeon).", "r²SCAN single point (12 atoms, 160 k-points): 14 s on 4 vCPUs (AMD EPYC).", "Together these used 9.7 vCPU-minutes."]}}